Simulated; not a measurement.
{"formula": "Na2BaMn(PO4)2", "space_group": "P-3m1", "property": "magnetocrystalline anisotropy and orbital moments", "method": {"name": "r²SCAN with spin–orbit coupling, in the projected form, by second variation", "program": "dft", "known_error": "On insulators with first-row d³ or high-spin d⁵ ions in our tests, it missed the measured anisotropy by up to 0.35 meV per magnetic atom. On eight of those in the DFT code, second variation missed by up to 0.13 meV, which was half of that crystal's measured value, and gave the wrong sign for one with a tiny anisotropy. r²SCAN has no unique form for spins that can tilt. On 60 random magnets with small cells, in the DFT code but with older PAW data and coarser k-meshes, the spin–orbit part in its multicollinear form, which we trust less, differed from the projected form's by a median of 21%, and had the other sign for 6. In the projected form, second variation came within 10% of self-consistent runs for 56 of the 58 of those that had both."}, "notes": ["These values belong to the calculated collinear order, which may well not be the real one, and another order would have others.", "Spin–orbit coupling is added to the collinear state by second variation. In r²SCAN the spin moments within atomic spheres are Mn ±4.24 μB. This calculation leaves out the U, so its moments and gap differ from the ground state's. Without spin–orbit coupling, and on a rough k-mesh, the gap is about 3.7 eV.", "The anisotropy is for 0 K, and includes the dipolar energy.", "The remaining notes are on the crystal's structure and ground state.", "In our tests on oxides of divalent Mn or Ni, the gap in r²SCAN with a U was mostly too narrow, by up to 1.8 eV.", "r²SCAN+U can choose the wrong magnetic order, or give one to a crystal that really has none."], "structure": {"cell": {"a": 5.415, "c": 7.047}, "sites": [["Na", "2d", "1/3", "2/3", 0.3164], ["Ba", "1a", 0, 0, 0], ["Mn", "1b", 0, 0, 0.5], ["P", "2d", "1/3", "2/3", 0.7681], ["O", "2d", "1/3", "2/3", 0.9846], ["O", "6i", 0.1794, 0.8206, 0.6898]], "relaxed_in": "r²SCAN+U (U = 1.7 eV on Mn)", "starting_structure": "a calculated one from the Open Quantum Materials Database"}, "values": {"anisotropy_constant_MJ_per_m3": 0.0015, "anisotropy_energy_meV_per_magnetic_atom": 0.0016, "easy_axis": "[−0.02 −0.03 1]", "hard_axis": "[0.50 1 0.01]", "direction_is_clear_of_the_known_error": false}, "ground_state": {"method": "r²SCAN+U", "program": "dft", "energy_above_hull_meV_per_atom": 2, "magnetic_order": "antiferromagnetic"}, "notes_on_the_results": {"notes": ["In the calculated order, spins are opposed in 2/3 of the Mn–Mn pairs at 5.41 Å and in none at 7.05 Å. The real crystal's pattern can be another.", "The easiest direction comes out as [−0.02 −0.03 1]. Spins along a cost 0.0016 meV per magnetic atom more, and along [0.50 1 0.01], the hardest, 0.0472. The barrier between the first two is K = 0.0015 MJ/m³. K is less than semilocal functionals usually miss by in an insulator, so which direction is easier isn't settled. The order has less symmetry than the crystal, and this is for the domain whose spins are reversed by the shortest step along [110] and kept by that along a.", "In meV per magnetic atom, the energy along a less that along [−0.02 −0.03 1] is made of +0.0030 from spin–orbit coupling in second variation and −0.0013 from the dipolar fields between the atoms (without a sample's shape). Half the change in each element's spin–orbit energy is Na +0.0000, Ba +0.0034, Mn +0.0028, P −0.0009, O −0.0024. That splits what two elements cause together equally between them, and would add up to the first part if second order were exact.", "Orbital moments projected on orthogonalised (Löwdin) atomic orbitals are all under 0.002 μB.", "The dipolar part is summed over the spin density of the run without spin–orbit coupling. It leaves out each atom's field on itself, taking an atom to be all the points that lie nearest to it. With touching spheres as the atoms, it would be −0.0061 meV per magnetic atom, in place of −0.0013.", "In its projected form, r²SCAN sees the spin density only along the direction that is being tested, so a tilt of the spins away from that direction has no exchange field.", "The finest k-mesh has 256 points, with a smearing of 0.05 eV. The directions are compared by their free energies at that smearing. The PAW data and the cutoff, of 594 eV, are the defaults of the DFT code."]}, "run_times": {"this_property": ["r²SCAN single point (28 atoms, 32 k-points, spin-polarised): 20 s on 4 vCPUs (Intel Xeon).", "NumPy and SciPy, dipolar sum over the spin density: 18 s on 4 vCPUs (Intel Xeon).", "r²SCAN single point with force-theorem magnetic anisotropy, continued from the converged state, 2 runs (28 atoms, 32 k-points, spin-polarised): 91 s and 4.4 min (256-point k-mesh for the non-self-consistent bands) on 4 vCPUs (Intel Xeon).", "Together these used 26 vCPU-minutes."]}}